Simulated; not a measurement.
{"formula": "SrLaAu10", "space_group": "Pmmm", "property": "optical response and colour of a metal", "method": {"name": "r²SCAN", "program": "dft", "known_error": "In our tests on 21 metals, its reflectance near 633 nm missed the measured one by 4 percentage points in the median, but by 19 to 28 in copper, TiN and AuAl₂, and in an earlier test by 38 in VN."}, "notes": ["The spectrum is that of independent particles, without local fields or spin–orbit coupling. The free electrons' damping isn't calculated, but taken as 0.1 eV. The transitions between bands are smeared by 0.1 eV, and their lifetimes, which would smooth peaks and dips, are left out.", "A reflectance is a flat surface's at normal incidence, and the colour is that of its mirror reflection in daylight. They and ε are means over polarisations. The film is free-standing and has that mean ε, and the sunlight is AM1.5G. The sphere is far smaller than the wavelength, and a value for a range is a mean over photon energy.", "r²SCAN puts the filled d bands of Au too high, so any transitions from them begin too low, in a true metal by some tenths of an eV. r²SCAN misplaces the f levels of La, so the transitions from or to them are unreliable.", "The lowest plasmon is taken as the first energy at which ε₁ rises through zero with an ε₂ under 2, or under 5 if that zero is sharp."], "structure": {"cell": {"a": 4.647, "b": 5.625, "c": 9.725}, "sites": [["Sr", "1a", 0, 0, 0], ["La", "1g", 0, 0.5, 0.5], ["Au", "1d", 0.5, 0, 0.5], ["Au", "1f", 0.5, 0.5, 0], ["Au", "2q", 0, 0, 0.3347], ["Au", "2r", 0, 0.5, 0.1681], ["Au", "4v", 0.5, 0.2525, 0.2533]], "relaxed_in": "r²SCAN", "starting_structure": "a calculated one from the Alexandria database"}, "values": {"unscreened_plasma_energy_of_free_electrons_eV": 5.14, "least_unscreened_plasma_energy_over_polarisations_eV": 3.74, "polarisation_of_plasmon_and_onset": "along a", "lowest_plasmon_eV": null, "interband_onset_eV": null, "reflectance_percent": {"450 nm": 46, "550 nm": 54, "633 nm": 65, "650 nm": 65}, "permittivity_at_633_nm": {"ε1": -7.8, "ε2": 11}, "interband_ε2": {"0.5 eV": 78, "0.75 eV": 43, "1 eV": 21, "1.25 eV": 14, "1.5 eV": 12, "2 eV": 10, "3 eV": 7.8, "5 eV": 5.7}, "plasmonic_quality_−ε1/ε2_at_633_nm": 0.71, "colour_CIELAB": {"L*": 79, "a*": 8, "b*": 10, "C*": 13}, "sunlight_absorbed_by_an_opaque_piece_percent": 34, "daylight_through_a_10_nm_film_percent": 44, "width_of_hyperbolic_range_eV": 0.0, "absorption_of_a_small_sphere_in_water_um2_per_um3": {"400 to 700 nm": 27, "700 to 1350 nm": 5.5}, "mean_interband_ε2_from_800_to_2500_nm": 29}, "ground_state": {"method": "r²SCAN", "program": "dft", "energy_above_hull_meV_per_atom": 34, "magnetic_order": "none"}, "notes_on_the_results": {"notes": ["The free electrons' plasma energy is 5.14 eV (7.0 along a, 3.7 along b and 4.0 along c). The plasmon is given for light polarised along a, where the crystal conducts best. That polarisation's ε₁ first rises through zero at 4.08 eV, but with an ε₂ of 6.1 that is too damped to count as a plasmon. That polarisation has no plasmon up to 23 eV.", "For light polarised along a, the ε₂ of the transitions between bands is already over 1 at 0.3 eV, the lowest energy that is looked at, so no onset is given.", "At 633 nm, by axis, ε is −13 + 5.3i along a, −5.7 + 14i along b and −4.9 + 14i along c. Depending on the polarisation, it reflects 82% along a, 58% along b and 56% along c, a contrast of 26 points.", "The absorption of a small sphere of it in water has no strong, clear peak between 0.5 and 5 eV, but rises to 72 μm² per μm³ by 5 eV. The sphere's plasmon needs ε₁ near −3.5 and a small ε₂.", "From 3.12 eV to 4.08 eV, ε₁ is negative for one polarisation and positive for another, and that is the widest of several such stretches. But to count as hyperbolic it has to be larger in size than ε₂ in both, and no such range is 0.05 eV wide. Within that stretch it comes nearest at 3.76 eV, where ε is −0.60 + 5.2i along a, 0.90 + 7.5i along b and 0.83 + 7.2i along c."]}, "run_times": {"this_property": ["r²SCAN single point with independent-particle optics (12 atoms, 252 k-points, 126-point k-mesh for the optics, 198 bands, k·p interpolation between the k-points): 2.8 min on 4 vCPUs (AMD EPYC)."]}}